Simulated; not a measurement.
{"formula": "Ag5Cu2F12", "space_group": "Cm", "property": "magnetic ground state among collinear orders", "method": {"name": "r²SCAN+U (U = 3 eV on Cu)", "program": "dft", "known_error": "It can choose the wrong order, or give one to a crystal that really has none, and on three antiferromagnets of divalent Cu in our tests, r²SCAN with a U made the strongest coupling 1.3 to 1.9 times the measured one. Its competing phases and elements may have used one too. Put on one zero, their energies agreed within 0.13 meV per atom in nine of ten, but about one magnetic run in fifty ended in another state."}, "notes": ["The moments are spins alone, and a site's is that within a sphere whose radius is about 0.4 of its atom's shortest bond.", "A label such as Ag3 counts that element's sites, in the structure's order.", "With a U, an order of the d orbitals can distort a crystal far more than it really does."], "caution": "Some of these results are doubtful; see the notes after them.", "values": {"magnetic_order": "antiferromagnetic", "kind_of_order_is_decided_in_this_method": true, "net_moment_μB_per_formula_unit": 0.0, "site_moments_μB": {"Ag3": [0.65, -0.65], "Ag4": [0.23, -0.23], "Ag1": [0.27, -0.27], "Ag5": [0.22, -0.22], "Ag2": [0.23, -0.23], "Cu": [0.8, -0.8], "F1": [0.14, -0.14], "F3": [0.09, -0.09], "F4": [0.15, -0.15], "F7": [0.1, -0.1], "F6": [0.12, -0.12], "F8": [0.09, -0.09], "F5": [0.08, -0.08]}, "list_of_orders": [{"order": "the ground state's order (spins opposed in none of the Cu–Cu pairs at 3.04 Å, none at 3.11 Å, half of the Ag–Cu pairs at 3.86 Å and none of the Cu–Cu pairs at 6.12 Å)", "energy_meV_per_magnetic_atom": -1.9}, {"order": "spins opposed in all of the Cu–Cu pairs at 3.04 Å, all at 3.11 Å, half of the Ag–Cu pairs at 3.86 Å and none of the Cu–Cu pairs at 6.12 Å (0.5 μB on Ag)", "energy_meV_per_magnetic_atom": -1.7}, {"order": "spins opposed in none of the Cu–Cu pairs at 3.04 Å, all at 3.11 Å, none of the Ag–Cu pairs at 3.86 Å and half of the Cu–Cu pairs at 6.12 Å (0.4 μB on Ag)", "energy_meV_per_magnetic_atom": -0.3}, {"order": "parallel spins (0.5 μB on Ag)", "energy_meV_per_magnetic_atom": 0}]}, "structure": {"cell": {"a": 12.241, "b": 6.148, "c": 7.079, "beta": 106.87}, "sites": [["Ag", "2a", 0, 0, 0], ["Ag", "2a", 0.0112, 0, 0.5531], ["Ag", "2a", 0.3162, 0, 0.6824], ["Ag", "2a", 0.6128, 0, 0.3611], ["Ag", "2a", 0.6254, 0, 0.8115], ["Cu", "4b", 0.3118, 0.2451, 0.1768], ["F", "2a", 0.3133, 0, 0.3835], ["F", "2a", 0.3182, 0, 0.9911], ["F", "2a", 0.8082, 0, 0.3499], ["F", "2a", 0.8138, 0, 0.9463], ["F", "4b", 0.1523, 0.252, 0.0839], ["F", "4b", 0.1768, 0.2345, 0.6049], ["F", "4b", 0.4567, 0.2317, 0.735], ["F", "4b", 0.4719, 0.264, 0.259]], "relaxed_in": "r²SCAN+U (U = 3 eV on Cu)", "starting_structure": "a calculated one from the Alexandria database"}, "ground_state": {"method": "r²SCAN+U", "program": "dft", "energy_above_hull_meV_per_atom": 42}, "notes_on_the_results": {"notes": ["By their coarse meshes of k-points, the list's energies can be several meV off.", "The crystal's relaxation began in space group C2/m with 19 atoms in the primitive cell, and didn't keep that symmetry.", "Started from a learned potential's guess instead, DFT relaxes the crystal into another form, with space group P-1 and 13.71 Å³ per atom, which is 9 meV per atom lower, and which the energy above the hull doesn't count. That form is antiferromagnetic, with moments of up to 0.78 μB within atomic spheres.", "Spins are parallel out to 3.13 Å, and opposed in all of the Ag3–Cu pairs at 3.82 Å and in none at 3.87 Å. That leaves out the Ag atoms with smaller moments. The spins form (001) layers 3.4 Å apart, two up and two down. The pairs that F bridges at over 140° are Ag–F–Ag at 4.39 Å (165°) and 4.67 Å (145°), all parallel.", "This is the lowest state found from 21 collinear starts. The list's distances and energies, per magnetic atom, are from rougher runs with fewer k-points, on the structure relaxed from parallel spins. With the two compared states relaxed and with the full k-points, this state lies 25 meV per magnetic atom below parallel spins. The list leaves out further states, from +0.4 up. The atoms that count as magnetic here are 1/5 of the Ag and all of the Cu.", "This order ends lower than in the list, after a relaxation that shifts atoms by up to 0.22 Å.", "The electrons with a U may settle in several states, and this is the lowest that a search found in this cell. The orbitals with a U have less symmetry than the starting structure, and the atoms were free to follow.", "The crystal comes out as a metal with its U, which suits insulators: a U favours moments, and an order of charges or orbitals that would open a gap can be missed."]}}